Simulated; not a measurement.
{"formula": "NbAl2", "space_group": "Cmmm", "property": "relaxed structure and formation energy", "method": {"name": "r²SCAN", "program": "dft", "known_error": "On alloys and other crystals with few anions or none in our tests, it missed measured formation enthalpies by 0.05 eV per atom and volumes by 1.5% on average. Its competing phases and elements may have used any of our builds. Put on one zero, their energies agreed within 0.13 meV per atom in nine of ten, but about one magnetic run in fifty ended in another state."}, "notes": ["A learned potential took the relaxation's first steps, and DFT finished it. No distortion of lower symmetry was looked for, except any that an order of spins or orbitals brings, so the crystal may be unstable against one.", "The hull is built from a list of measured and predicted phases of these elements, in the same method. Most of those were relaxed by a learned potential and then loosely by DFT, which in a few left the potential's cell as it was.", "In our tests the cohesive energies of 22 transition metals missed by 0.4 eV per atom on average, and a compound carries its elements' errors in proportion.", "The states at the Fermi level are averaged over about 0.1 eV.", "A label such as Al1 counts that element's sites, in the structure's order.", "The formation energy is relative to bcc Nb and fcc Al."], "values": {"formation_energy_eV_per_atom": -0.399, "energy_above_hull_meV_per_atom": 55, "cohesive_energy_eV_per_atom": 4.94, "band_gap_eV": 0.0, "states_at_fermi_level_per_eV_per_atom": 0.42, "unenhanced_sommerfeld_coefficient_mJ_per_K2_per_mol_of_atoms": 0.99, "density_g_per_cm3": 5.05, "volume_Å3_per_atom": 16.1, "magnetic_order": "none", "dimensions_of_bonding": 3, "is_polar": false, "nearest_neighbours_Å": {"Al–Al": 2.69, "Nb–Al": 2.71}, "neighbours": {"Nb": "10 Al (4 at 2.71, 4 at 2.80 and 2 at 2.93 Å) and 2 Nb at 3.20 Å [cuboctahedron]", "Al1": "4 Nb at 2.71 Å and 8 Al (4 at 2.78 and 4 at 2.96 Å) [cuboctahedron]", "Al2": "4 Nb at 2.71 Å and 8 Al (4 at 2.78 and 4 at 2.96 Å) [cuboctahedron]", "Al3": "6 Al (2 at 2.69 and 4 at 2.96 Å) and 6 Nb (4 at 2.80 and 2 at 2.93 Å) [cuboctahedron]"}, "lowest_mixture_of_other_formulas": [{"formula": "NbAl3", "space_group": "I4/mmm", "share_of_atoms": 0.8, "formation_energy_eV_per_atom": -0.481, "structure_is_from": "the Materials Project"}, {"formula": "Nb2Al", "space_group": "P4_2/mnm", "share_of_atoms": 0.2, "formation_energy_eV_per_atom": -0.349, "structure_is_from": "the Materials Project"}], "energy_above_that_mixture_meV_per_atom": 55}, "structure": {"cell": {"a": 3.937, "b": 12.503, "c": 3.926}, "sites": [["Nb", "4i", 0, 0.3511, 0], ["Al", "2a", 0, 0, 0], ["Al", "2c", 0.5, 0, 0.5], ["Al", "4j", 0, 0.1769, 0.5]], "relaxed_in": "r²SCAN", "before_relaxation": {"source": "a calculated one from the Alexandria database", "space_group": "Cmmm", "cell": {"a": 3.942, "b": 12.6, "c": 3.945}, "sites": [["Nb", "4i", 0, 0.3512, 0], ["Al", "2a", 0, 0, 0], ["Al", "2c", 0.5, 0, 0.5], ["Al", "4j", 0, 0.1769, 0.5]]}}, "notes_on_the_results": {"notes": ["Another structure of this formula, one from Alexandria in space group I4_1/amd, lies 6 meV per atom below the crystal. That structure has a formation energy of −0.405 eV per atom and 16.1 Å³ per atom, and is listed with 12 atoms in its primitive cell. On its own mesh of k-points, that structure's gap is zero in r²SCAN.", "No lower state came from starting with parallel or opposed spins."]}, "run_times": {"relaxation_and_ground_state": ["The learned potential PET-MAD, first guess at the structure, which DFT may not use (6 atoms): 25 s on 4 vCPUs (Intel Xeon).", "r²SCAN single point, 11 runs: from 5 s (6 atoms, 336 k-points, light settings) to 13 s (6 atoms, 336 k-points, spin-polarised, light settings) on 4 vCPUs (AMD EPYC), summing to 89 s.", "r²SCAN single point (12 atoms, 168 k-points, spin-polarised, light settings): 7 s on 16 vCPUs (AMD EPYC).", "r²SCAN relaxation (6 atoms, 400 k-points, 6 steps): 11 s on 4 vCPUs (AMD EPYC).", "r²SCAN single point with band energies (6 atoms, 480 k-points, bands at 358 k-points): 6 s on 16 vCPUs (AMD EPYC).", "Together these used 12 vCPU-minutes."]}}